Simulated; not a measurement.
{"formula": "Ti2MnPt", "space_group": "P4/mmm", "property": "phonon-limited electrical resistivity", "method": {"name": "Harmonic phonons and their coupling to the electrons by linear response in r²SCAN, without spin–orbit coupling, and then the Boltzmann equation, whose result our own script scales to the converged plasma energy", "program": "dft", "known_error": "In our tests it gave 0.35 to 1.6 times the measured resistivities of 37 compounds, and typically 0.85 times."}, "notes": ["Its metals are perfectly ordered here, and a real alloy of them may not be. The resistivity is the ordered model's. Scattering by disorder is left out, and can far outweigh the phonons', so the disordered alloy's may be many times higher.", "The mesh of phonons stands for a supercell 11 Å wide. The electrons' smearing of 0.4 eV, with which the phonons were calculated, can hide a weak charge-density wave. For the sums over the Fermi surface, the phonons and their coupling were interpolated onto a much denser mesh.", "The resistivity that is given without an axis is the inverse of the conductivity's mean over directions, the mean free path is a mean too, and the plasma energy a root mean square.", "Spin–orbit coupling is left out, which may matter with Pt.", "In our tests on 20 superconductors, λ in r²SCAN was typically 1.5 times the value inferred from experiment."], "caution": "Some of these results are doubtful; see the notes after them.", "structure": {"cell": {"a": 3.076, "c": 6.031}, "sites": [["Ti", "2g", 0, 0, 0.232], ["Mn", "1c", 0.5, 0.5, 0], ["Pt", "1d", 0.5, 0.5, 0.5]], "relaxed_in": "r²SCAN", "starting_structure": "a calculated one from the Open Quantum Materials Database"}, "values": {"resistivity_300K_microohm_cm": 26, "resistivity_by_axis_300K_microohm_cm": {"a": 22, "c": 38}, "resistivity_rise_300K_percent_per_K": 0.36, "resistivity_77K_microohm_cm": 4.4, "resistivity_of_8nm_wire_along_best_of_three_axes_300K_microohm_cm": 29, "current_weighted_mean_free_path_300K_nm": 4.6, "drude_lifetime_300K_fs": 8.5, "electronic_thermal_conductivity_by_wiedemann_franz_300K_W_per_m_K": 28, "plasma_energy_eV": 4.7, "plasma_energy_by_axis_eV": {"a": 5.2, "c": 3.6}, "root_mean_square_fermi_speed_1e6_m_per_s": 0.43, "states_of_both_spins_at_fermi_level_per_eV_per_atom": 0.64, "electron_phonon_coupling_lambda": 0.51, "transport_electron_phonon_coupling": 0.56, "phonon_energy_below_which_half_of_the_transport_coupling_lies_meV": 10, "phonon_energy_below_which_half_of_the_resistivity_at_77K_lies_meV": 9.3}, "ground_state": {"method": "r²SCAN", "program": "dft", "energy_above_hull_meV_per_atom": 21, "magnetic_order": "none"}, "notes_on_the_results": {"notes": ["In μΩ cm, the resistivity is 1207 times the transport coupling, λ_tr, over the square of the plasma energy in eV, times 0.96 for how fully 300 K excites the phonons, and times 0.89 for the rest: the current favours the states that scatter least, and the bands change within kT of the Fermi level. The rise with temperature and the value at 77 K are by Ziman's formula, which at 77 K lay 10 to 80% above the full Boltzmann equation in our tests.", "The wire is a square one along a, the best of three directions at right angles, whose walls scatter every electron diffusely. Wires in other directions may differ: in our two tests on cubic metals, they gave up to 7% more in NiAl, and about twice as much in ReO₃.", "The mean free path isn't scaled to the converged plasma energy, and its convergence with the mesh for the Fermi surface wasn't checked. With an eighth of the points on the mesh for the Fermi surface, the resistivity comes out within 1%, and the wire's differs by 1%. The full mesh's density of states is within 3% of the converged one. The phonons' own mesh wasn't refined. At q = (0, 0, 0.5), q = (0.5, 0, 0), q = (0.5, 0, 0.5) and q = (0.5, 0.5, 0) in the reciprocal axes of the cell that is given, where a distortion would double the primitive cell, the phonons are merely interpolated, so an instability there could be missed.", "The remaining notes are on the crystal's structure and ground state.", "Learned potentials relaxed some other structures of this formula and put them higher, and DFT didn't calculate them, so one may still be lower."]}, "run_times": {"this_property": ["r²SCAN single point (4 atoms, 144 k-points): 6 s on 4 vCPUs (Intel Xeon).", "r²SCAN relaxation (4 atoms, 648 k-points, 3 steps): 12 s on 4 vCPUs (Intel Xeon).", "r²SCAN relaxation (4 atoms, 3,584 k-points, 3 steps): 10 s on 16 vCPUs (Intel Xeon).", "r²SCAN DFPT electron–phonon coupling with its ground state, Boltzmann resistivity and Eliashberg equations (4 atoms, 486 k-points, 18-point q-mesh, 9,216-point fine k- and q-mesh): 29 min on 16 vCPUs (Intel Xeon).", "Together these used 7.7 vCPU-hours."]}}